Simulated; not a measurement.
{"fragment": "CH3", "formula": "CH3", "covered_by": "F*, 25 in the cell, or 16.3 a nm²", "face": "NbSi₂(10-12)", "about": "Part of a network of reactions for the thermal atomic layer deposition of NbSi2 on itself. The slab was cut from the crystal at rev-vdW-DF2's lattice (a = 4.810, c = 6.607 Å), and is 7.6 Å thick, with its lowest 52% of atoms held and Si outermost. In rev-vdW-DF2 it had the lowest surface energy, by only 1 to 3%, of 24 endings of 6 low-index faces that aren't polar, each in its smallest cell, at chemical potentials midway between those of the film's equilibria with its two neighbouring solids. In rev-vdW-DF2's tests of this slab with Cl, CO and an adatom, a finer k-mesh than the energies' moved an energy of adsorption by up to 0.006 eV (0.5%), a wider cell (where the site was the same) by 0.01 eV (1.0%), and more held layers by 0.03 eV (2.5%), where the percentages are of those energies' mean size.", "method": "Plane-wave PAW DFT in our DFT code. rev-vdW-DF2 made the structures and vibrations, from starts that learned potentials proposed, and r²SCAN+rVV10, optB88-vdW and RPBE are single points on those structures. optB88-vdW is close kin to rev-vdW-DF2, so their agreement shows little. RPBE has no dispersion, so it binds large fragments too weakly, to the slab and to each other. A star marks what is adsorbed. Energies are electronic, with no zero-point energy unless they say so. PET-MAD ran with D3 dispersion. The slab is Nb27Si60, with its lowest 45 atoms held, in a cell of 1.53 nm² by 22.5 Å, with a dipole correction. Its k-mesh is 2×2 shifted for structures and 3×3 shifted for energies, which are extrapolated from a Gaussian smearing of 0.2 eV. Each energy had a search for lower electronic states. rev-vdW-DF2's also tested for a magnet, and the other methods have spin only where it found one. In a bond or a structure the slab's atoms are marked (s) and the layer's (l), and z is from the slab's highest atom under the layer alone. Atoms count as bonded within 1.22 times the sum of their covalent radii plus 0.1 Å, and hollows of different stacking aren't told apart. Wavenumbers are with the slab held still, so by the reduced mass the stretch of a bond to one of its atoms is too low, by up to about half where that atom is much the lighter. The layer is held still too, so the stretch of a heavy atom's bond to one of its light atoms can be several times too low. The layer's copies are spectators, and whatever the equation names is added to them. Every structure has that same count, which stay whole on the slab but are arranged anew, and its energy is taken against the layer alone, as its own search arranged it, which needn't be the lowest way. What is added can squeeze the spectators into the rest of a small cell, which can cost more than on a wide face at this coverage. Only a metal atom that is added, bare or in a complex, may bond to spectators, and not if one of its ligands is their like. Any other bond to one counts as another species, and so as another step. Whether such a layer would form, or last at a process's temperature, isn't tested here.", "the_layer_alone_in_rev-vdW-DF2": {"copies_by_their_bonds": {"F to 1 Si": 13, "F to 1 Nb and 1 Si": 10, "F to 2 Nb and 1 Si": 2}, "copies_under_a_slab_atom": 3, "it_rebuilds_the_face": "It moves atoms of the slab by up to about 1.6 Å."}, "known_errors": ["Against 9 binding energies of H, O and small molecules on Ru, Rh and Ir, derived from measurements, the mean absolute error was 0.33 eV (29% of the mean size) in rev-vdW-DF2, 0.49 (43%) in r²SCAN+rVV10, 0.33 (29%) in optB88-vdW and 0.29 (25%) in RPBE. In rev-vdW-DF2, all of them were too strong. RPBE's error is mostly that of NH₃ and two alkanes, which it binds too weakly or not at all. In rev-vdW-DF2, 7 differences between them of over 0.2 eV (0.61 on average) were 25% off, and 100% had the right sign. So rev-vdW-DF2 missed our pass mark (0.2 eV and 25%, with differences under 50% off and 85% right in sign). Trends between faces are barely tested. No measured case had a halogen, a precursor or a large ligand, or was on Mo or a compound.", "That check is of clean faces. Among spectators only two values were checked, water's binding among O on Ru and CO's barrier to burning among O on Rh (with 0.44 of a layer, against the measured 0.5), and the mean absolute error was 0.18 eV (20% of the mean size) in rev-vdW-DF2, 0.33 (37%) in r²SCAN+rVV10, 0.18 (21%) in optB88-vdW and 0.27 (30%) in RPBE. These are too few for a pass.", "A lower arrangement may exist. A fragment that is no step's reactant has seldom had such a start.", "Of 161 random states and tops on covered faces, a search twice as long from another seed found one lower by over 0.1 eV for 29 (18%), by 1.12 eV at most, and only a higher one for 25. It found one for 1 of the 2 that had none.", "In 14 random cases with no spin in the narrower cells, VASP's r²SCAN+rVV10 gave the saddles' heights over their two ends within 0.008 eV of this program's on average (1.0% of their mean size), and 0.04 eV at worst."], "search": "The learned potential PET-MAD relaxed 118 starts, and then 128 changes to the lowest. Some were set aside, as one of the slab's atoms left its site (21 starts). Another learned potential relaxed the lowest again. DFT relaxed 2 of the proposed structures.", "reaction": "CH3(g) → CH3*", "its_energy_eV": {"covered": {"rev-vdW-DF2": -2.25, "r²SCAN+rVV10": -2.22, "optB88-vdW": -2.22, "RPBE": -1.49, "range": "0.76 eV, 37% of their mean size (0.03 eV without RPBE)", "signs": "agree"}, "clean": {"rev-vdW-DF2": -2.55, "r²SCAN+rVV10": -2.52, "optB88-vdW": -2.48, "RPBE": -2.03}}, "rise_from_the_clean_face_eV": {"rev-vdW-DF2": 0.3, "r²SCAN+rVV10": 0.3, "optB88-vdW": 0.27, "RPBE": 0.54, "range": "0.27 eV, 77% of their mean size (0.03 eV without RPBE)", "signs": "agree"}, "in_rev-vdW-DF2": {"bonded": "C to 1 Si", "bonded_on_the_clean_face": "C to 1 Nb and 1 Si; H to 1 Nb", "bonds_to_the_slab_Å": {"C1–Si(s)": [1.88]}, "own_bonds_Å": {"C1–H2": 1.1, "C1–H3": 1.1, "C1–H4": 1.1}, "bader_charge_e": -0.51, "bader_charges_e": {"C1": -0.72, "H2": 0.08, "H3": 0.07, "H4": 0.06}, "work_function_eV": {"the_layer_alone": 6.32, "with_it": 6.34}, "to_the_nearest_spectators_Å": ["H2–F(l) 2.31", "C1–F(l) 3.03", "C1–F(l) 3.07"], "structure_Å": "C1 0.00 0.00 0.75; H2 -0.92 -0.52 1.06; H3 0.11 0.94 1.32; H4 0.88 -0.64 0.95; Si(s) -0.09 0.48 -1.06; F(l) -2.16 -1.99 -0.20; F(l) 0.27 -2.47 -0.98; F(l) 2.39 1.93 0.56"}, "notes_on_the_results": {"doubts": ["CH3*, with the layer, moves an atom of the slab by about 1.62 Å, so it doesn't simply lie on the face as that was cut."]}, "run_times": ["a search for a fragment's layers with the learned potential PET-MAD (123 atoms): 4,929 s on 16 vCPUs (AMD EPYC).", "anneals by molecular dynamics, and relaxations with a learned potential, and not DFT (112 atoms): 161 s on one shared H100.", "relaxations with a learned potential, and not DFT, 2 runs (112 to 116 atoms): 1 to 2 s each on one shared H100.", "rev-vdW-DF2 relaxation of a slab in our DFT code, 7 runs (112 to 116 atoms): 68 to 196 s each on 16 vCPUs (AMD EPYC, Intel Xeon).", "rev-vdW-DF2 single point on a slab in our DFT code, with a search for lower electronic states, 3 runs (112 to 116 atoms): 61 to 217 s each on 16 vCPUs (AMD EPYC, Intel Xeon).", "a search for a fragment's poses with the learned potential PET-MAD (91 atoms): 229 s on 16 vCPUs (Intel Xeon).", "a search for a fragment's poses among spectators with the learned potential PET-MAD (116 atoms): 1,946 s on 16 vCPUs (Intel Xeon).", "r²SCAN+rVV10 single point on a slab in our DFT code, with a search for lower electronic states, 2 runs (112 to 116 atoms): 154 to 179 s each on 16 vCPUs (AMD EPYC).", "optB88-vdW single point on a slab in our DFT code, with a search for lower electronic states, 2 runs (112 to 116 atoms): 34 to 282 s each on 16 vCPUs (AMD EPYC, Intel Xeon).", "RPBE single point on a slab in our DFT code, with a search for lower electronic states, 2 runs (112 to 116 atoms): 45 to 49 s each on 16 vCPUs (AMD EPYC).", "rev-vdW-DF2 force constants of an adsorbate by finite differences in our DFT code (116 atoms): 800 s on 16 vCPUs (Intel Xeon)."]}